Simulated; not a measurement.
{"molecule": "Nb(O)Et3", "what": "How triethyloxoniobium ionises, takes up an electron and breaks into ions, in the gas", "formula": "C6H15NbO", "ligands": {"Et": "ethyl"}, "about": "Each species is calculated as one molecule in vacuum, in its lowest form found. Molecules are chosen to fill series, and some have never been made.", "series": ["The ions of Nb(O)X3, in the gas", "Ions by the loss of O from Nb(O)X3, in the gas", "Ions by the loss of X from Nb(O)X3, in the gas"], "method": {"program": "PySCF 2.15.1, with density fitting. Our own code converges most of its orbitals, by direct minimisation, moves the atoms, and does some of its sums in a faster order.", "structures": "Relaxed in ωB97X-D3(BJ) and def2-TZVP (def2-SVP on C and H past 12 atoms), with core potentials beyond Kr, and with diffuse s and p functions for an anion. Differences of its forces gave the harmonic vibrations. Hirshfeld's charges and spins rest on spherical, spin-restricted Hartree–Fock atoms in their ground configurations, with fractional fillings.", "search": "A neutral's shapes, conformers and spins were searched with the learned potential OrbMol-v2, and then with DFT. Each ion was relaxed in its likely spins, first in def2-SVP, from the neutral's structure, from forms that the potential proposed and, with up to 8 atoms, from stretched and bent ones. It's the lowest form that any start reached, even if its bonds changed. Other isomers weren't searched for, and may lie lower. For NbEt3 and Nb(O)Et2⁻, a low form with other bonds that the search had passed over was then tried in ωB97M-V. Whatever its spin, such a further form is given only if, with the shared terms, it's over 0.05 eV below the first in ωB97M-V, and below it in another functional too.", "energies": "Differences of single points on those structures, with all electrons and scalar relativity (X2C), in x2c-TZVPPall with diffuse s, p and d functions (on H, x2c-TZVPall with a diffuse s). Each electronic state is the lowest found in ωB97X-D3(BJ), and the other methods start from it. Open shells are unrestricted, and so is a singlet where that was found to lower it. The main method is ωB97M-V, whose VV10 term is added after convergence, and B2GP-PLYP is a double hybrid. Each species has the spin that is lowest in ωB97M-V, unless all three other functionals put another lower. PBE0, and r²SCAN more so, tend to spread a hole or an extra electron too widely, which makes such ions too stable. An anion counts only if it holds its electron, in ωB97M-V and at its own structure, since the energy of one that doesn't depends on the basis.", "shared_terms": "Every method's value includes the same spin–orbit shift, from two-component X2C with Boettger's screening, in a split-valence basis, with 30% exact and 70% non-collinear Slater exchange, whose spin part is scaled where a transition metal's spin would otherwise change. In tests that scaling itself lowered a state by up to 0.14 eV (2% of an ionisation energy), and which states had it isn't recorded. The shift can also miss much of a degenerate level's lowering, which matters most in small radicals of heavy metals. Adiabatic values and thresholds are for 0 K, with the same unscaled zero-point energies. Vertical ones have none. An affinity is positive where the anion lies below the neutral.", "neutrals_whose_search_was_refined_in_PBE0-D3(BJ)_in_dft": ["Nb(O)Et3", "Nb(O)Et2", "C2H5"]}, "checks_against_measurements": ["On 24 measured vertical ionisation energies of transition metals' compounds (d⁰ and d¹⁰ halides and oxides, metallocenes and two carbonyls), ωB97M-V is off by a mean of 0.22 eV (2.3%), which passes the limit of 5% that was set beforehand, as do its trends. It had no case like this one, so this counts as unchecked.", "On 23 measured adiabatic ionisation energies of transition metals' compounds (small oxides, carbonyls, Cp compounds and three monofluorides), ωB97M-V is off by a mean of 0.22 eV (2.9%), which passes the limit of 5% that was set beforehand, as do its trends. It had no case like this one, so this counts as unchecked.", "On 36 measured adiabatic electron affinities of transition metals' compounds (mostly oxides and carbonyls, with only two halides), ωB97M-V is off by a mean of 0.20 eV (9.8%), which passes the limit of 12% that was set beforehand, as do its trends. It had no case like this one, so this counts as unchecked.", "On 14 measured vertical detachment energies (two thirds of them of metal halides' closed-shell anions), ωB97M-V is off by a mean of 0.13 eV (2.7%), but that is too few to judge. It gave no value for 1 more. Its mean signed error is -2.0%, and its largest is 0.22 eV. Its differences between related molecules are 17% off, and 5 of the 5 that are clearly not zero have the right sign. The other methods' mean errors are PBE0-D3(BJ) 11.1% on 14, r²SCAN-D4 15.0% on 14, B2GP-PLYP-D3(BJ) 5.4% on 14, CCSD(T) 1.2% on 14.", "On 16 measured thresholds of dissociative ionisation (of halomethanes, three hydrides and three carbonyls), ωB97M-V is off by a mean of 0.25 eV (2.1%), which passes the limit of 3% that was set beforehand, as do its trends. It had no case like this one, so this counts as unchecked.", "Vertical affinities and the other thresholds have no check of their own."], "check_of_the_search": "120 of these molecules, of up to 25 atoms, were drawn at random and calculated again from other starts, with twice the search. Of 63 main-group ones, 59 kept their ionisation energies and adiabatic affinity within 0.05 eV (about 0.5% of an ionisation energy), and in 1 a value changed by over 0.2 eV or only one search found the ion. Of 57 with a transition metal, 54 kept their ionisation energies and adiabatic affinity within 0.05 eV (about 0.5% of an ionisation energy), and in none a value changed by over 0.2 eV or only one search found the ion.", "check_in_a_second_code": "Psi4 1.11 repeated ωB97M-V's single points for 56 small molecules drawn at random, from its own first guess and with no search for the electronic state. Of 99 adiabatic ionisation energies and affinities, 88 agree within 0.02 eV (about 0.2% of an ionisation energy, or 1% of an affinity), and 9 differ by over 0.1 eV. In 8 of those Psi4's total energies are the higher, as they would be if it stopped in a higher state. The median difference is 0.3 meV. ", "doubts": ["Some of these results are doubtful; see the notes after them."], "ionisation": {"vertical_ionisation_energy": {"eV": {"ωB97M-V": 9.32, "PBE0-D3(BJ)": 8.98, "r²SCAN-D4": 8.7, "B2GP-PLYP-D3(BJ)": 9.15}, "agreement": "They agree on its sign, and span 0.62 eV (7% of ωB97M-V's).", "of_which_eV": {"spin–orbit": 0.0}}, "adiabatic_ionisation_energy": {"the_ion_is": "rearranged", "eV": {"ωB97M-V": 7.89, "PBE0-D3(BJ)": 7.76, "r²SCAN-D4": 7.66, "B2GP-PLYP-D3(BJ)": 7.84}, "agreement": "They agree on its sign, and span 0.23 eV (3% of ωB97M-V's).", "of_which_eV": {"zero-point": 0.0, "spin–orbit": 0.0}}, "the_ion's_relaxation_from_the_neutral's_structure_in_ωB97M-V_eV": -1.43, "the_orbital_that_is_emptied_in_ωB97M-V": {"percent_on": {"C 2p": 60, "Nb 4d": 17, "H 1s": 12, "O 2p": 4}, "rms_radius_Å": 1.6, "without_that_electron_it_is_a": "doublet"}, "notes": ["Nb(O)Et3⁺ has 2 new Nb–C contacts at a bonding distance (2.45, 2.52 Å) and 2 new Nb–H contacts at a bonding distance (2.01, 2.09 Å).", "A spectrum is unlikely to show the adiabatic value, since that form is so unlike the neutral, and a barrier may lie between them."]}, "attachment": {"vertical_electron_affinity": {"eV": {"ωB97M-V": 0.1, "PBE0-D3(BJ)": 0.09, "r²SCAN-D4": 0.1, "B2GP-PLYP-D3(BJ)": -0.14}, "agreement": "They disagree on its sign, and span 0.24 eV (240% of ωB97M-V's).", "of_which_eV": {"spin–orbit": 0.0}}, "adiabatic_electron_affinity": {"eV": {"ωB97M-V": 0.74, "PBE0-D3(BJ)": 0.59, "r²SCAN-D4": 0.51, "B2GP-PLYP-D3(BJ)": 0.51}, "agreement": "They agree on its sign, and span 0.23 eV (31% of ωB97M-V's).", "of_which_eV": {"zero-point": 0.08, "spin–orbit": 0.0}}, "anion's_vertical_detachment_energy": {"eV": {"ωB97M-V": 1.19, "PBE0-D3(BJ)": 1.07, "r²SCAN-D4": 0.94, "B2GP-PLYP-D3(BJ)": 0.93}, "agreement": "They agree on its sign, and span 0.26 eV (22% of ωB97M-V's).", "of_which_eV": {"spin–orbit": 0.0}}, "the_ion's_relaxation_from_the_neutral's_structure_in_ωB97M-V_eV": -0.56, "the_extra_electron's_orbital_in_the_relaxed_anion_in_ωB97M-V": {"percent_on": {"Nb 4d": 82, "H 1s": 5, "C 2p": 5}, "rms_radius_Å": 1.6, "without_that_electron_it_is_a": "singlet"}}, "breaking": {"a_threshold_is": "The least energy that an electron has to bring, for two parts at rest in their lowest forms. An ion can appear later than that, since no barrier or rate of breaking is calculated, and attachment happens only at the molecule's resonances, which aren't calculated either. A negative threshold means that the step gives out energy. To break a bond into neutrals or an ion pair, an electron usually has to excite the molecule first, which can take several eV more than the energy given. Only the breaks that are listed were calculated, and another, such as one within a ligand or the loss of H2 or HX, may need less.", "breaks": [{"parts": [{"species": "NbEt3", "name": "triethylniobium", "spins": {"NbEt3": "triplet", "NbEt3⁺": "doublet", "NbEt3⁻": "quartet"}, "in_ωB97M-V_eV": {"adiabatic ionisation energy": 5.48, "adiabatic electron affinity, to NbEt3⁻ (rearranged)": 0.45}, "notes": ["NbEt3 has 2 further Nb–C contacts at a bonding distance (2.51 Å) and 2 further Nb–H contacts at a bonding distance (2.07 Å).", "NbEt3⁻ has 2 stretched or broken Nb–H bonds (3.36 Å).", "In the search's def2-SVP, the lowest form with the neutral's bonds is a doublet 0.6 eV higher, which may not be a minimum."]}, {"species": "O", "name": "oxygen atom", "spins": {"O": "triplet", "O⁺": "quartet", "O⁻": "doublet"}, "in_ωB97M-V_eV": {"adiabatic ionisation energy": 13.79, "adiabatic electron affinity": 1.47}}], "thresholds": [{"bond dissociation energy at 0 K": "Nb(O)Et3 → NbEt3 + O", "eV": {"ωB97M-V": 7.71, "PBE0-D3(BJ)": 7.62, "r²SCAN-D4": 7.93, "B2GP-PLYP-D3(BJ)": 8.11}, "agreement": "They agree on its sign, and span 0.49 eV (6% of ωB97M-V's).", "of_which_eV": {"zero-point": -0.11, "spin–orbit": 0.0}}, {"dissociative ionisation": "e⁻ + Nb(O)Et3 → NbEt3⁺ + O + 2 e⁻", "eV": {"ωB97M-V": 13.19, "PBE0-D3(BJ)": 13.02, "r²SCAN-D4": 13.29, "B2GP-PLYP-D3(BJ)": 13.47}, "agreement": "They agree on its sign, and span 0.45 eV (3% of ωB97M-V's).", "of_which_eV": {"zero-point": -0.09, "spin–orbit": 0.0}, "dissociation_energy_of_Nb(O)Et3⁺_into_these_in_ωB97M-V_eV": 5.3}, {"dissociative ionisation": "e⁻ + Nb(O)Et3 → NbEt3 + O⁺ + 2 e⁻", "eV": {"ωB97M-V": 21.49, "PBE0-D3(BJ)": 21.45, "r²SCAN-D4": 21.62, "B2GP-PLYP-D3(BJ)": 21.76}, "agreement": "They agree on its sign, and span 0.31 eV (1% of ωB97M-V's).", "of_which_eV": {"zero-point": -0.11, "spin–orbit": 0.0}, "dissociation_energy_of_Nb(O)Et3⁺_into_these_in_ωB97M-V_eV": 13.6}, {"dissociative attachment": "e⁻ + Nb(O)Et3 → NbEt3⁻ (rearranged) + O", "eV": {"ωB97M-V": 7.26, "PBE0-D3(BJ)": 7.12, "r²SCAN-D4": 7.39, "B2GP-PLYP-D3(BJ)": 7.66}, "agreement": "They agree on its sign, and span 0.54 eV (7% of ωB97M-V's).", "of_which_eV": {"zero-point": -0.2, "spin–orbit": 0.0}, "dissociation_energy_of_Nb(O)Et3⁻_into_these_in_ωB97M-V_eV": 8.0}, {"dissociative attachment": "e⁻ + Nb(O)Et3 → NbEt3 + O⁻", "eV": {"ωB97M-V": 6.24, "PBE0-D3(BJ)": 6.25, "r²SCAN-D4": 6.44, "B2GP-PLYP-D3(BJ)": 6.74}, "agreement": "They agree on its sign, and span 0.50 eV (8% of ωB97M-V's).", "of_which_eV": {"zero-point": -0.11, "spin–orbit": 0.0}, "dissociation_energy_of_Nb(O)Et3⁻_into_these_in_ωB97M-V_eV": 6.98}, {"ion pair": "e⁻ + Nb(O)Et3 → NbEt3⁺ + O⁻ + e⁻", "eV": {"ωB97M-V": 11.72, "PBE0-D3(BJ)": 11.65, "r²SCAN-D4": 11.8, "B2GP-PLYP-D3(BJ)": 12.1}, "agreement": "They agree on its sign, and span 0.45 eV (4% of ωB97M-V's).", "of_which_eV": {"zero-point": -0.09, "spin–orbit": 0.0}}]}, {"parts": [{"species": "Nb(O)Et2", "name": "diethyloxoniobium", "spins": {"Nb(O)Et2": "doublet", "Nb(O)Et2⁺": "singlet", "Nb(O)Et2⁻": "singlet"}, "in_ωB97M-V_eV": {"adiabatic ionisation energy": 6.42, "adiabatic electron affinity, to Nb(O)Et2⁻ (rearranged)": 0.69}, "notes": ["Nb(O)Et2 has 2 further Nb–H contacts at a bonding distance (2.11 Å).", "Nb(O)Et2⁻ has 2 stretched or broken Nb–H bonds (3.33 Å).", "In the search's def2-SVP, the lowest form with the neutral's bonds is a singlet 0.3 eV higher, which may not be a minimum."]}, {"species": "C2H5", "name": "ethyl radical", "spins": {"C2H5": "doublet", "C2H5⁺": "singlet", "C2H5⁻": "singlet"}, "in_ωB97M-V_eV": {"adiabatic ionisation energy": 7.99, "adiabatic electron affinity": -0.24}}], "thresholds": [{"bond dissociation energy at 0 K": "Nb(O)Et3 → Nb(O)Et2 + C2H5", "eV": {"ωB97M-V": 2.64, "PBE0-D3(BJ)": 2.59, "r²SCAN-D4": 2.49, "B2GP-PLYP-D3(BJ)": 2.74}, "agreement": "They agree on its sign, and span 0.25 eV (9% of ωB97M-V's).", "of_which_eV": {"zero-point": -0.14, "spin–orbit": 0.0}}, {"dissociative ionisation": "e⁻ + Nb(O)Et3 → Nb(O)Et2⁺ + C2H5 + 2 e⁻", "eV": {"ωB97M-V": 9.06, "PBE0-D3(BJ)": 8.97, "r²SCAN-D4": 8.86, "B2GP-PLYP-D3(BJ)": 9.06}, "agreement": "They agree on its sign, and span 0.20 eV (2% of ωB97M-V's).", "of_which_eV": {"zero-point": -0.11, "spin–orbit": 0.0}, "dissociation_energy_of_Nb(O)Et3⁺_into_these_in_ωB97M-V_eV": 1.17}, {"dissociative ionisation": "e⁻ + Nb(O)Et3 → Nb(O)Et2 + C2H5⁺ + 2 e⁻", "eV": {"ωB97M-V": 10.63, "PBE0-D3(BJ)": 10.75, "r²SCAN-D4": 10.78, "B2GP-PLYP-D3(BJ)": 10.83}, "agreement": "They agree on its sign, and span 0.20 eV (2% of ωB97M-V's).", "of_which_eV": {"zero-point": -0.11, "spin–orbit": 0.0}, "dissociation_energy_of_Nb(O)Et3⁺_into_these_in_ωB97M-V_eV": 2.74}, {"dissociative attachment": "e⁻ + Nb(O)Et3 → Nb(O)Et2⁻ (rearranged) + C2H5", "eV": {"ωB97M-V": 1.94, "PBE0-D3(BJ)": 2.05, "r²SCAN-D4": 1.97, "B2GP-PLYP-D3(BJ)": 2.03}, "agreement": "They agree on its sign, and span 0.11 eV (6% of ωB97M-V's).", "of_which_eV": {"zero-point": -0.2, "spin–orbit": 0.0}, "dissociation_energy_of_Nb(O)Et3⁻_into_these_in_ωB97M-V_eV": 2.69}, {"dissociative attachment": "e⁻ + Nb(O)Et3 → Nb(O)Et2 + C2H5⁻", "eV": {"ωB97M-V": 2.88, "PBE0-D3(BJ)": 2.98, "r²SCAN-D4": 2.93, "B2GP-PLYP-D3(BJ)": 3.08}, "agreement": "They agree on its sign, and span 0.20 eV (7% of ωB97M-V's).", "of_which_eV": {"zero-point": -0.18, "spin–orbit": 0.0}, "dissociation_energy_of_Nb(O)Et3⁻_into_these_in_ωB97M-V_eV": 3.62}, {"ion pair": "e⁻ + Nb(O)Et3 → Nb(O)Et2⁺ + C2H5⁻ + e⁻", "eV": {"ωB97M-V": 9.3, "PBE0-D3(BJ)": 9.36, "r²SCAN-D4": 9.3, "B2GP-PLYP-D3(BJ)": 9.4}, "agreement": "They agree on its sign, and span 0.10 eV (1% of ωB97M-V's).", "of_which_eV": {"zero-point": -0.15, "spin–orbit": 0.0}}]}], "notes": ["In ωB97M-V the lowest dissociative ionisation here is e⁻ + Nb(O)Et3 → Nb(O)Et2⁺ + C2H5 + 2 e⁻, at 9.06 eV. It's the lowest in the other methods too.", "In ωB97M-V the lowest dissociative attachment here is e⁻ + Nb(O)Et3 → Nb(O)Et2⁻ (rearranged) + C2H5, at 1.94 eV. It's the lowest in the other methods too.", "Of the thresholds given, the lowest whose ion keeps its own bonds is e⁻ + Nb(O)Et3 → Nb(O)Et2 + C2H5⁻, at 2.88 eV."]}, "structures": [{"species": "Nb(O)Et3", "spin": "singlet", "in_ωB97X-D3(BJ)": {"parts": [{"part": "Nb", "count": 1, "Hirshfeld_charge_e": 0.83}, {"part": "O", "count": 1, "distances_Å": {"Nb–O": 1.689}, "Hirshfeld_charge_e": -0.41}, {"part": "Et", "count": 3, "distances_Å": {"Nb–C": 2.151}, "Hirshfeld_charge_e": -0.15}], "angles_degrees": {"C–Nb–C": [110, 111, 112], "C–Nb–O": [106, 108, 109]}, "zero_point_energy_eV": 5.312, "atoms_Å": "Nb 0.000 0.000 0.000; O 1.655 0.100 0.322; C -0.509 -1.026 2.828; C -0.783 -1.453 1.380; H 0.570 -1.055 3.048; H -1.019 -1.675 3.561; H -0.852 0.005 3.027; H -1.873 -1.527 1.188; H -0.355 -2.450 1.173; C -1.729 -0.500 -2.410; C -0.246 -0.644 -2.035; H -2.393 -1.010 -1.688; H -1.958 -0.932 -3.399; H -2.041 0.558 -2.445; H 0.072 -1.705 -2.070; H 0.410 -0.101 -2.736; C -2.347 1.775 0.707; C -0.879 1.942 0.283; H -2.908 1.116 0.021; H -2.432 1.337 1.716; H -2.890 2.735 0.730; H -0.322 2.586 0.982; H -0.814 2.431 -0.712"}}, {"species": "Nb(O)Et3⁺", "spin": "doublet", "⟨S²⟩_in_ωB97M-V": 0.75, "starts_relaxed": {"by the learned potential": 32, "by DFT": 3}, "in_ωB97X-D3(BJ)": {"parts": [{"part": "Nb", "count": 1, "Hirshfeld_charge_e": 0.82, "Hirshfeld_spin": 0.14}, {"part": "O", "count": 1, "distances_Å": {"Nb–O": 1.666}, "Hirshfeld_charge_e": -0.33, "Hirshfeld_spin": 0.0}, {"part": "Et", "count": 1, "distances_Å": {"Nb–C": 2.498}, "Hirshfeld_charge_e": 0.31, "Hirshfeld_spin": 0.8}, {"part": "Et", "count": 2, "distances_Å": {"Nb–C": 2.134}, "Hirshfeld_charge_e": 0.1, "Hirshfeld_spin": 0.04}], "angles_degrees": {"C–Nb–C": [88, 124, 128], "C–Nb–O": [98, 107, 108]}, "zero_point_energy_eV": 5.31, "atoms_Å": "Nb 0.000 0.000 0.000; O -0.985 1.335 -0.148; C 0.888 1.444 2.950; C 0.413 0.130 2.460; H 1.966 1.600 2.793; H 0.723 1.476 4.049; H 0.309 2.283 2.532; H 1.059 -0.756 2.563; H -0.672 -0.065 2.440; C -1.401 -1.667 -1.132; C -1.272 -1.674 0.365; H -1.054 -2.580 -1.636; H -0.721 -0.885 -1.657; H -2.396 -1.373 -1.493; H -2.206 -1.493 0.912; H -0.737 -2.546 0.773; C 2.357 0.695 -0.550; C 1.444 0.076 -1.577; H 3.262 0.115 -0.323; H 2.617 1.744 -0.751; H 1.871 0.784 0.494; H 1.780 -0.906 -1.943; H 1.195 0.735 -2.418"}}, {"species": "Nb(O)Et3⁻", "spin": "doublet", "⟨S²⟩_in_ωB97M-V": 0.75, "starts_relaxed": {"by the learned potential": 32, "by DFT": 3}, "in_ωB97X-D3(BJ)": {"parts": [{"part": "Nb", "count": 1, "Hirshfeld_charge_e": 0.64, "Hirshfeld_spin": 0.84}, {"part": "O", "count": 1, "distances_Å": {"Nb–O": 1.735}, "Hirshfeld_charge_e": -0.54, "Hirshfeld_spin": 0.0}, {"part": "Et", "count": 1, "distances_Å": {"Nb–C": 2.218}, "Hirshfeld_charge_e": -0.35, "Hirshfeld_spin": 0.07}, {"part": "Et", "count": 2, "distances_Å": {"Nb–C": 2.258}, "Hirshfeld_charge_e": -0.38, "Hirshfeld_spin": 0.05}], "angles_degrees": {"C–Nb–C": [100, 101, 112], "C–Nb–O": [104, 118]}, "zero_point_energy_eV": 5.232, "atoms_Å": "Nb 0.000 0.000 0.000; O 1.656 -0.226 0.469; C -0.984 -1.226 2.784; C -1.108 -1.442 1.271; H 0.059 -1.376 3.113; H -1.622 -1.900 3.394; H -1.252 -0.190 3.062; H -2.166 -1.302 0.957; H -0.861 -2.494 1.021; C -2.040 -1.304 -2.161; C -0.623 -0.719 -2.047; H -2.141 -2.213 -1.542; H -2.339 -1.578 -3.194; H -2.805 -0.596 -1.791; H 0.119 -1.461 -2.403; H -0.527 0.141 -2.751; C -2.532 1.848 0.761; C -1.011 1.938 0.561; H -3.035 1.415 -0.124; H -2.782 1.186 1.609; H -3.026 2.823 0.956; H -0.533 2.346 1.474; H -0.792 2.684 -0.237"}}], "notes_on_the_results": {"doubts": ["The methods disagree on the spin of Nb(O)Et2⁻: the triplet is lower in PBE0-D3(BJ) and r²SCAN-D4, by up to 0.09 eV. The relaxed Nb(O)Et2⁻ is taken as the singlet in every method."]}, "run_times": ["ωB97X-D3(BJ) relaxations of a neutral species, with its vibrations, and its single points in four functionals and with spin–orbit coupling, and its ions at that structure, its Hartree–Fock orbitals and its dipole in small fields, in PySCF, 4 runs (16 to 23 atoms): 871 to 2,840 s each on 8 vCPUs (AMD EPYC).", "search over the ions' shapes, conformers and spins, with the learned potential OrbMol-v2, 4 runs (7 to 23 atoms): 40 to 171 s each on 4 vCPUs (AMD EPYC).", "ωB97X-D3(BJ) relaxations of a cation, with its vibrations, and its single points in four functionals and with spin–orbit coupling, in PySCF, 3 runs (16 to 23 atoms): 529 to 2,376 s each on 8 vCPUs (AMD EPYC).", "ωB97X-D3(BJ) relaxations of an anion, with its vibrations, and its single points in four functionals and with spin–orbit coupling, in PySCF, 3 runs (16 to 23 atoms): 2,070 to 3,173 s each on 8 vCPUs (AMD EPYC).", "search over shapes, conformers and spins, with the learned potential OrbMol-v2 (22 atoms): 227 s on 4 vCPUs (AMD EPYC).", "ωB97X-D3(BJ) relaxations of a neutral species, with its vibrations, and its single points in four functionals and with spin–orbit coupling, and its ions at that structure, its Hartree–Fock orbitals and its dipole in small fields, in PySCF, 2 runs (1 to 7 atoms): 36 to 108 s each on 4 vCPUs (AMD EPYC).", "ωB97X-D3(BJ) relaxations of a cation, with its vibrations, and its single points in four functionals and with spin–orbit coupling, in PySCF, 2 runs (1 to 7 atoms): 7 to 83 s each on 4 vCPUs (AMD EPYC).", "ωB97X-D3(BJ) relaxations of an anion, with its vibrations, and its single points in four functionals and with spin–orbit coupling, in PySCF, 2 runs (1 to 7 atoms): 10 to 101 s each on 4 vCPUs (AMD EPYC, Intel Xeon).", "ωB97X-D3(BJ) relaxations of an anion, with a single point in ωB97M-V, in PySCF (16 atoms): 152 s on 4 vCPUs (AMD EPYC)."]}